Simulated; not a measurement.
{"formula": "RbHgCl2F", "space_group": "P2_1/m", "property": "Bader charges", "method": {"name": "r²SCAN+rVV10, with Bader's analysis of the density", "program": "our DFT code", "known_error": "In our tests on over 100 crystals, our DFT code's and VASP's mean charges of an element differed by 0.01 e in the median, and by about 0.3 e at most, in perchlorates, where our DFT code's match a calculation with all the electrons."}, "notes": ["Sites are numbered by element in the order of the structure's list, and are given only where an element's atoms differ by 0.05 e or more.", "A Bader charge is not an oxidation state: in a salt it's usually smaller, and in an alloy it also counts how the atoms share the space.", "Our own script averages the atoms' charges, and gives any maximum of the density on a bond between two like atoms of a non-metal or metalloid to those atoms.", "The values leave out spin–orbit coupling.", "The remaining notes are on the crystal's structure and ground state.", "The gap of a halide in r²SCAN+rVV10 is typically 25 to 35% too narrow, by our tests."], "values": {"mean_charges_e": {"Rb": 0.89, "Hg": 1.01, "Cl": -0.58, "F": -0.73}, "charges_of_unlike_sites_e": {"Cl1": -0.63, "Cl2": -0.53}, "mean_basin_volumes_Å3": {"Rb": 25.9, "Hg": 21.2, "Cl": 30.2, "F": 15.9}}, "structure": {"cell": {"a": 7.023, "b": 4.565, "c": 7.913, "beta": 103.01}, "sites": [["Rb", "2e", 0.1206, 0.25, 0.3232], ["Hg", "2e", 0.3923, 0.25, 0.7916], ["Cl", "2e", 0.6179, 0.25, 0.396], ["Cl", "2e", 0.7224, 0.25, 0.9572], ["F", "2e", 0.0887, 0.25, 0.6909]], "relaxed_in": "r²SCAN+rVV10", "starting_structure": "a calculated one from the Alexandria database"}, "ground_state": {"method": "r²SCAN+rVV10", "program": "our DFT code", "energy_above_hull_meV_per_atom": 15, "magnetic_order": "none"}, "run_times": {"this_property": ["Our DFT code, r²SCAN+rVV10 single point with Bader charges (10 atoms, 150 k-points): 29 s on 4 vCPUs (Intel Xeon)."]}}